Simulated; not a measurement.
{"formula": "Bi3FeMo2O12", "space_group": "C2/c", "property": "relaxed structure and ground state", "method": {"name": "r²SCANh", "program": "dft", "in_general": "The crystal is relaxed with density functional theory in a plane-wave PAW code, using r²SCANh, a hybrid of r²SCAN with a tenth of exact exchange, with spin. DFT starts from a learned potential's guess (PET-MAD or PET-OMat) where that lies near the starting structure, and from the starting structure too where the guess goes far. A few collinear magnetic orders are tried wherever a moment survives, and the relaxation keeps the starting symmetry unless such an order lowers it. All this is at 0 K, for perfectly ordered crystals, without zero-point energy, spin–orbit coupling, a Hubbard U or long-range dispersion forces. Here r²SCAN relaxes each crystal first and searches its magnetic orders. r²SCANh then relaxes it again on a coarser k-mesh, and its energy is corrected to the usual mesh by the change that r²SCAN shows between the two. That leaves an error of about 2 meV per atom in an insulator, and up to 20 in a metal. Where both functionals give a crystal no moments and a gap of over 0.15 eV, and r²SCAN shows that the coarser mesh displaces its structure, that is corrected in the same way."}, "caution": "Some of these results are doubtful; see the notes after them.", "structure": {"cell": {"a": 16.908, "b": 11.644, "c": 5.268, "beta": 107.38}, "sites": [["Bi", "4e", 0, 0.1546, 0.25], ["Bi", "8f", 0.151, 0.3876, 0.4058], ["Fe", "4e", 0, 0.62, 0.25], ["Mo", "8f", 0.1687, 0.1279, 0.9254], ["O", "8f", 0.0492, 0.2961, 0.5262], ["O", "8f", 0.0874, 0.458, 0.0035], ["O", "8f", 0.0924, 0.047, 0.6992], ["O", "8f", 0.1154, 0.2091, 0.1189], ["O", "8f", 0.2166, 0.2125, 0.7404], ["O", "8f", 0.2467, 0.0422, 0.1417]], "relaxed_in": "r²SCANh", "starting_structure": "a calculated one from the Materials Project", "before_relaxation": {"space_group": "C2/c", "cell": {"a": 17.137, "b": 11.834, "c": 5.348, "beta": 107.61}, "sites": [["Bi", "4e", 0, 0.1559, 0.25], ["Bi", "8f", 0.1519, 0.3876, 0.41], ["Fe", "4e", 0, 0.6181, 0.25], ["Mo", "8f", 0.1681, 0.1284, 0.9244], ["O", "8f", 0.0498, 0.2967, 0.5293], ["O", "8f", 0.0879, 0.4585, 0.0076], ["O", "8f", 0.0904, 0.0475, 0.6969], ["O", "8f", 0.1158, 0.2095, 0.1231], ["O", "8f", 0.2167, 0.2124, 0.737], ["O", "8f", 0.247, 0.0416, 0.1417]]}}, "values": {"volume_Å3_per_atom": 13.75, "density_g_per_cm3": 7.16, "formation_energy_eV_per_atom": -1.767, "band_gap_eV": 3.34, "magnetic_order": "antiferromagnetic", "net_spin_moment_μB_per_formula_unit": 0.0, "largest_atomic_spin_moment_μB": 3.84}, "notes_on_the_results": {"notes": ["Relaxed Bi₃FeMo₂O₁₂: space group C2/c, 36 atoms in the primitive cell, 13.75 Å³ per atom, 7.16 g/cm³", "Neighbours: Bi1 has 8 O (4 at 2.19 to 2.34 and 4 at 2.72 to 2.88 Å). Bi2 has 8 O at 2.23 to 2.83 Å. Fe has 4 O at 1.90 Å [FeO₄ tetrahedron, angles 102 to 123°]. Mo has 4 O (2 at 1.75, 1 at 1.77 and 1 at 1.81 Å) [MoO₄ tetrahedron, angles 106 to 114°]. O1 and O2 have 1 Fe at 1.90 Å and 2 Bi at 2.19 to 2.27 Å. O3, O5 and O6 have 1 Mo at 1.75 to 1.77 Å and 2 Bi at 2.56 to 2.88 Å. O4 has 1 Mo at 1.81 Å and 2 Bi at 2.34 and 2.53 Å. The shortest Bi–Fe distance is 3.55 Å, Bi–Bi 3.65 Å, Bi–Mo 3.75 Å, Fe–Fe 3.84 Å and Mo–Mo 3.87 Å.", "Formation energy: −1.767 eV per atom, from rhombohedral Bi (space group R-3m), ferromagnetic bcc Fe (space group Im-3m), bcc Mo (space group Im-3m) and O₂ molecules.", "Magnetism: undecided, since r²SCANh can't rank its best parallel and opposed orders. The results here are for the one that is antiferromagnetic, with no net moment. Spins are opposed in half of the Fe–Fe pairs at 3.84 Å and in all at 5.27 Å. The spins form (1 1 −1) layers 1.2 to 3.6 Å apart, two up and two down. The moments within atomic spheres, whose radii are about 0.4 of each atom's shortest bond and so grow with it, are Fe ±3.84, O1 ±0.13, O2 ±0.14 μB. r²SCAN searched the magnetic orders from ten collinear starts, and its best with opposed spins was then relaxed in r²SCANh, as were parallel spins. In r²SCANh it lies 5.7 meV per Fe below them, give or take 72 on these k-meshes, which is too little to rank them. The order that can't be ranked against this one has a net moment. So that difference isn't given as the energy between orders. In r²SCAN itself, the best order with opposed spins lies 6.4 meV per Fe below parallel spins.", "r²SCAN had relaxed the crystal to 13.82 Å³ per atom.", "Band gap (r²SCANh): 3.34 eV. Whether it is direct is left open, since the calculated cell, of 72 atoms, is nearly 6 copies of a smaller one, whose bands it folds together. Spin–orbit coupling, which is left out, may narrow this gap. In our tests on 266 insulators with bismuth, pooled over methods from PBE and r²SCAN to hybrids and G₀W₀, it took 0.45 eV off the gap in the median, and up to 1.7. On this structure r²SCAN's gap is 2.24 eV."], "on_the_method": {"caveats": ["Whether it is direct is left open, since the calculated cell, of 72 atoms, is nearly 6 copies of a smaller one, whose bands it folds together. Spin–orbit coupling, which is left out, may narrow this gap. In our tests on 266 insulators with bismuth, pooled over methods from PBE and r²SCAN to hybrids and G₀W₀, it took 0.45 eV off the gap in the median, and up to 1.7."]}}, "run_times": {"this_calculation": ["The learned potential PET-OMat, first guess at the structure, which DFT may not use (36 atoms): 9 s on 4 vCPUs (Intel Xeon).", "r²SCAN single point, 7 runs: from 9 s (36 atoms, 12 k-points, light settings) to 47 s (72 atoms, 6 k-points, spin-polarised, light settings) on 4 vCPUs, summing to 3.2 min.", "r²SCAN single point, 12 runs (spin-polarised): from 7 s (36 atoms, 16 k-points, light settings) to 1.7 min (72 atoms, 48 k-points) on 16 vCPUs, summing to 6.5 min.", "r²SCAN single point (72 atoms, 48 k-points, spin-polarised): 7 s on one H100 GPU.", "r²SCAN relaxation (36 atoms, 24 k-points, spin-polarised, 9 steps): 5 s on one H100 GPU.", "r²SCANh single point (72 atoms, 2 k-points, spin-polarised): 74 s on 32 vCPUs (Intel Xeon).", "r²SCANh single point (36 atoms, 12 k-points, spin-polarised): 66 s on 16 vCPUs (AMD EPYC).", "PBEsol+U single point (72 atoms, 8 k-points, spin-polarised): 18 s on 16 vCPUs (AMD EPYC).", "PBEsol+U single point (36 atoms, 9 k-points, spin-polarised): 11 s on 4 vCPUs (AMD EPYC).", "r²SCANh single point (72 atoms, 2 k-points, spin-polarised): 3.8 min on 32 vCPUs (AMD EPYC).", "r²SCANh single point (36 atoms, 12 k-points, spin-polarised): 6.4 min on 16 vCPUs (AMD EPYC).", "r²SCANh relaxation (36 atoms, 12 k-points, spin-polarised, 7 steps): 3.2 min on 16 vCPUs (AMD EPYC).", "r²SCANh relaxation (72 atoms, 2 k-points, spin-polarised, 7 steps): 3.0 min on 32 vCPUs (Intel Xeon).", "r²SCAN single point with band energies, 3 runs (72 atoms, 48 k-points, spin-polarised): from 2.0 min (bands at 37 k-points) to 2.3 min (bands at 45 k-points) on 16 vCPUs (AMD EPYC), summing to 6.5 min.", "r²SCANh single point with band energies (72 atoms, 8 k-points, bands at 3 k-points, spin-polarised): 2.3 min on 32 vCPUs (AMD EPYC).", "Together these used 12 vCPU-hours and 12 s of an H100."]}}